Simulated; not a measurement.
{"formula": "LaRh2", "space_group": "Fd-3m", "property": "core-level shift in X-ray photoemission", "of": {"line": "Rh 3d", "reference": "rhodium, in space group 225"}, "method": {"name": "r²SCAN without spin–orbit coupling, with a core electron lifted to the Fermi level on one atom in a supercell of 48 atoms, and the valence electrons relaxed (ΔSCF). Our own script subtracts the reference crystal's result", "program": "VASP 6.6.1", "known_error": "In our tests on 43 lines of metals it missed the measured shifts by 0.3 eV on average, and Pd's and Pt's in intermetallics were about 0.6 too high."}, "notes": ["A positive shift is a higher binding energy than the reference's. The initial-state part is from the level's depth in the ground state, and the screening part is positive where the hole is screened less well than in the reference. Satellites, vibrations and surfaces are left out.", "The level's depth is from the crystal's own cell, and the screening part from two runs of the supercell with the same settings, with the hole and without. There the hole's atom is a species of its own, and the others may have softer PAW files.", "The reference was calculated at its measured structure."], "structure": {"origin_choice": 2, "cell": {"a": 7.651}, "sites": [["La", "8a", 0.125, 0.125, 0.125], ["Rh", "16d", 0.5, 0.5, 0.5]], "relaxed_in": "r²SCAN", "starting_structure": "a measured one from the Crystallography Open Database"}, "values": {"binding_energy_from_the_fermi_level_eV": 306.59, "binding_energy_shift_eV": -0.61, "initial_state_part_eV": -0.84, "screening_part_eV": 0.23, "counted_from": "the Fermi level", "reference_counted_from": "the Fermi level"}, "ground_state": {"method": "r²SCAN", "program": "our DFT code", "energy_above_hull_meV_per_atom": 0, "magnetic_order": "none"}, "run_times": {"this_property": ["VASP, r²SCAN ground state with its core levels, 2 runs: 19 s (1 atom, 25×25×25 k-mesh) and 67 s (6 atoms, 9×9×9 k-mesh) on 16 vCPUs.", "VASP, r²SCAN ΔSCF core-level binding energy from a ground state and a core-hole run, 2 runs: 7.0 min (27 atoms, 4×4×4 k-mesh) and 19 min (48 atoms, 3×3×3 k-mesh) on 16 vCPUs (AMD EPYC).", "Together these used 7.4 vCPU-hours.", "Its runs, timed or not, include those on its reference."]}}